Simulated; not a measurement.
{"formula": "Rb3Ta2AsS11", "space_group": "Cc", "property": "relaxed structure and ground state", "method": {"name": "AM05", "program": "VASP 6.6.1", "in_general": "The crystal is relaxed with density functional theory in VASP, a plane-wave PAW code, using AM05, a GGA functional, with spin. DFT starts from a learned potential's guess (PET-MAD or PET-OMat) where that lies near the starting structure, and from the starting structure too where the guess goes far. A few collinear magnetic orders are tried wherever a moment survives, and the relaxation keeps the starting symmetry unless such an order lowers it. All this is at 0 K, for perfectly ordered crystals, without zero-point energy, spin–orbit coupling, a Hubbard U or long-range dispersion forces. VASP gives the energies, forces and stresses, and our own optimiser moves the atoms and the cell, with the stress corrected for the finite cutoff."}, "structure": {"cell": {"a": 14.585, "b": 13.36, "c": 9.738, "beta": 97.27}, "sites": [["Rb", "4a", 0, 0.0667, 0], ["Rb", "4a", 0.1179, 0.4127, 0.7586], ["Rb", "4a", 0.25, 0.071, 0.6547], ["Ta", "4a", 0.2009, 0.2308, 0.2753], ["Ta", "4a", 0.3872, 0.2969, 0.094], ["As", "4a", 0.466, 0.1647, 0.8348], ["S", "4a", 0.0311, 0.1625, 0.6798], ["S", "4a", 0.1023, 0.2993, 0.0777], ["S", "4a", 0.1165, 0.3388, 0.4238], ["S", "4a", 0.1378, 0.0856, 0.3273], ["S", "4a", 0.2116, 0.2107, 0.0268], ["S", "4a", 0.2988, 0.4498, 0.0386], ["S", "4a", 0.302, 0.4007, 0.2409], ["S", "4a", 0.3249, 0.2571, 0.4666], ["S", "4a", 0.3662, 0.1785, 0.3003], ["S", "4a", 0.4057, 0.3173, 0.8472], ["S", "4a", 0.4032, 0.116, 0.0284]], "relaxed_in": "AM05", "starting_structure": "a measured one from the Crystallography Open Database", "before_relaxation": {"space_group": "Cc", "cell": {"a": 14.44, "b": 12.801, "c": 9.569, "beta": 99.29}, "sites": [["Rb", "4a", 0, 0.0663, 0], ["Rb", "4a", 0.1193, 0.4194, 0.7569], ["Rb", "4a", 0.2507, 0.0773, 0.6703], ["Ta", "4a", 0.2014, 0.2295, 0.277], ["Ta", "4a", 0.3872, 0.2915, 0.0916], ["As", "4a", 0.4683, 0.1561, 0.8298], ["S", "4a", 0.0332, 0.1669, 0.6801], ["S", "4a", 0.0978, 0.3037, 0.073], ["S", "4a", 0.1197, 0.3425, 0.4296], ["S", "4a", 0.1335, 0.0831, 0.33], ["S", "4a", 0.2045, 0.2077, 0.0213], ["S", "4a", 0.3, 0.4543, 0.0349], ["S", "4a", 0.306, 0.4042, 0.241], ["S", "4a", 0.3334, 0.2501, 0.4741], ["S", "4a", 0.3675, 0.1667, 0.303], ["S", "4a", 0.4019, 0.3134, 0.838], ["S", "4a", 0.4046, 0.1026, 0.0206]]}}, "values": {"volume_Å3_per_atom": 27.68, "density_g_per_cm3": 3.69, "band_gap_eV": 1.85, "least_direct_gap_eV": 1.93, "magnetic_order": "none"}, "measured": ["Measured at 100 K: a = 14.440 Å, b = 12.801 Å, c = 9.569 Å and β = 99.29° (Bera et al., Journal of the American Chemical Society, 2008; COD 4101694). The relaxed volume is 7.8% larger. In the measured cell, the relaxed fractional coordinates put every atom within 0.19 Å of its measured place. One Rb atom's nearest As in the measured crystal lies at 3.86 Å, and in the relaxed one those two lie 4.15 Å apart. Either the calculation or the measurement may be at fault, since published coordinates are often much less sure than the cell."], "notes_on_the_results": {"notes": ["Relaxed Rb₃Ta₂AsS₁₁: space group Cc, 34 atoms in the primitive cell, 27.68 Å³ per atom, 3.69 g/cm³", "Neighbours: Rb1 has 11 S at 3.39 to 4.11 Å and 1 Ta at 4.11 Å [1 more S at 4.27 Å]. Rb2 has 10 S at 3.40 to 4.04 Å and 1 As at 4.15 Å [1 more S at 4.23 Å]. Rb3 has 11 S at 3.25 to 4.29 Å and 1 As at 3.63 Å [1 more S at 4.53 Å]. Ta1 has 7 S at 2.23 to 2.75 Å [distorted TaS₇ pentagonal bipyramid]. Ta2 has 7 S at 2.23 to 2.81 Å [distorted TaS₇ pentagonal bipyramid]. As has 3 S (1 at 2.23, 1 at 2.26 and 1 at 2.29 Å) and 2 Rb at 3.63 and 4.15 Å. S1 and S4 have 1 Ta at 2.23 Å and 4 Rb at 3.25 to 3.62 Å. S2 and S8 have 1 S at 2.08 to 2.10 Å, 1 Ta at 2.43 to 2.45 Å (S–S–Ta 65 to 66°) and 2 Rb at 3.35 to 3.49 Å. S3 has 1 As at 2.26 Å, 1 Ta at 2.48 Å (As–S–Ta 107°) and 2 Rb at 3.40 and 3.69 Å. S5 has 1 S at 2.10 Å, 2 Ta at 2.46 and 2.81 Å and 3 Rb (1 at 3.62, 1 at 3.88 and 1 at 3.98 Å). S6 has 1 S at 2.07 Å, 1 Ta at 2.44 Å (S–S–Ta 65°) and 3 Rb (1 at 3.39, 1 at 3.58 and 1 at 4.04 Å). S7 has 1 S at 2.07 Å, 2 Ta at 2.44 and 2.75 Å and 2 Rb at 3.61 and 3.68 Å. S9 has 1 S at 2.08 Å, 2 Ta at 2.49 and 2.60 Å and 2 Rb at 3.92 and 3.94 Å. S10 has 1 As at 2.23 Å, 1 Ta at 2.47 Å (As–S–Ta 93°) and 2 Rb at 3.83 and 4.11 Å. S11 has 1 As at 2.29 Å, 1 Ta at 2.52 Å (As–S–Ta 90°) and 3 Rb (1 at 3.63, 1 at 3.67 and 1 at 4.07 Å). The shortest Ta–Ta distance is 3.53 Å.", "Elemental S couldn't be calculated in AM05, so there is no formation energy.", "Magnetism: no moments survive from a start with parallel spins.", "Band gap (AM05): 1.85 eV, indirect, from Γ to a point near k = (0.84, 0, 0.43). The least direct gap is 1.93 eV, at a point near k = (0.8, 0, −0.55). Here k is in the reciprocal axes of the conventional cell."]}, "run_times": {"this_calculation": ["The learned potential PET-MAD, first guess at the structure, which DFT may not use (34 atoms): 19 s on 4 vCPUs (AMD EPYC).", "VASP, AM05 single point, 2 runs (34 atoms): 7.8 min (24 k-points) and 20 min (9 k-points, spin-polarised, light settings) on 32 vCPUs.", "The learned potential PET-OMat, finite-difference Hessian to precondition DFT's relaxation (34 atoms): 17 s on 4 vCPUs (Intel Xeon).", "VASP, AM05 relaxation (34 atoms, 9 k-points, 4 steps): 13 min on 32 vCPUs (AMD EPYC).", "VASP, AM05 single point with band energies (34 atoms, 12 k-points, bands at 100 k-points): 18 min on 32 vCPUs (Intel Xeon).", "Together these used 32 vCPU-hours."]}}